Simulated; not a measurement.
{"formula": "CuFeBr3Cl", "space_group": "P1", "property": "Bader charges", "method": {"name": "r²SCAN+U+rVV10 (U = 2.5 eV on Fe), with Bader's analysis of the density", "program": "our DFT code", "known_error": "In our tests on over 100 crystals, our DFT code's and VASP's mean charges of an element differed by 0.01 e in the median, and by about 0.3 e at most, in perchlorates, where our DFT code's match a calculation with all the electrons."}, "notes": ["A Bader charge is not an oxidation state: in a salt it's usually smaller, and in an alloy it also counts how the atoms share the space.", "Our own script averages the atoms' charges, and gives any maximum of the density on a bond between two like atoms of a non-metal or metalloid to those atoms.", "The remaining notes are on the crystal's structure and ground state.", "r²SCAN binds monovalent Cu in halides too weakly against divalent Cu and the metal, by 0.3 to 0.5 eV for each Cu atom in our tests against measurement. So it makes the real CuCl, CuBr and CuI unstable, and halides with less Cu too stable.", "In our tests on five chlorides and bromides, the gap in r²SCAN with a U was up to 1.5 eV too narrow.", "r²SCAN+U+rVV10 can choose the wrong magnetic order, or give one to a crystal that really has none."], "structure": {"cell": {"a": 5.509, "b": 5.518, "c": 6.547, "alpha": 114.95, "beta": 114.5, "gamma": 89.82}, "sites": [["Cu", "1a", 0, 0, 0], ["Fe", "1a", 0.7568, 0.242, 0.4866], ["Br", "1a", 0.1343, 0.121, 0.7422], ["Br", "1a", 0.3862, 0.8614, 0.2419], ["Br", "1a", 0.6228, 0.6105, 0.7414], ["Cl", "1a", 0.8712, 0.3559, 0.2438]], "relaxed_in": "r²SCAN+U+rVV10 (U = 2.5 eV on Fe)", "starting_structure": "a calculated one from the Open Quantum Materials Database"}, "values": {"mean_charges_e": {"Cu": 0.65, "Fe": 1.42, "Br": -0.49, "Cl": -0.59}, "mean_basin_volumes_Å3": {"Cu": 14.7, "Fe": 12.3, "Br": 34.5, "Cl": 30.0}}, "ground_state": {"method": "r²SCAN+U+rVV10", "program": "our DFT code", "energy_above_hull_meV_per_atom": 82, "magnetic_order": "antiferromagnetic"}, "run_times": {"this_property": ["Our DFT code, r²SCAN+U+rVV10 single point with Bader charges (12 atoms, 147 k-points, spin-polarised): 2.2 min on 16 vCPUs (Intel Xeon)."]}}